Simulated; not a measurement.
{"material": "amorphous La₂O₃", "defect": "Sc in place of La", "method": "These results are calculated by density functional theory, in the hybrid HSE06 unless a key names another functional. The film is modelled by 6 periodic cells, with no surface, which were chosen from 9 for a low energy and a wide gap. First the learned potential PET-MAD-S 1.6 quenched them from the melt at about 400 K/ps, with springs to keep hot anions from pairing. r²SCAN then aged each by keeping whichever of over 100 local disturbances lowered it, and r²SCAN+rVV10 relaxed it to zero stress. Plain r²SCAN then relaxed its atoms once more. Each site is a random La atom of a cell. The film only relaxes about the defect, and isn't melted or annealed with it, so an impurity that was there during growth may be bonded otherwise. Our plane-wave PAW DFT code relaxed each charge at fixed volume and spin, first in r²SCAN (500 eV) from distorted starts and from the neighbouring charges' structures, and then in HSE06 (450 eV) from the best of those, at Γ. Spin–orbit coupling and zero-point motion are left out. Charged cells have Kumagai and Oba's correction, and vertical levels that of Gake et al., both in our own code, with the film's dielectric constants from perturbation theory in r²SCAN, at Γ in one to three of its cells.", "known_error": "In our tests, mostly on vacancies, H and main-group guests in oxides and nitrides, a site's thermodynamic level in HSE06 moved by 0.05 eV in VASP at the same structures (root mean square), by 0.2 in a cell four times as large, and by 0.2 with 60% more starts, which moved a mean of six sites by 0.1. Most hardly moved, and a few by 1 eV or more. Those starts moved HSE06's vertical levels by 0.4 eV, and formation energies in both HSE06 and r²SCAN by 0.2, apart from two sites in Si₃N₄. Where we compared them, HSE06's gaps of such cells lay from about 1.5 eV under measured ones (SiO₂ and AlN) to about 1 over (Nb₂O₅), so whether a level near an edge is in a real film's gap isn't settled.", "check_against_measurements": "In HSE06, eleven vertical levels in amorphous oxides were 0.9 eV from measured absorption, photoemission and detrapping energies (root mean square), which misses our bar of 0.6, though an absorption also has the attraction that these leave out. The error in a change was 1.2 eV, against 2.1 for predicting none. HSE06's thermodynamic levels in two silicate glasses failed against redox potentials in melts: under 80% of pairs were in order, and changes were worse than predicting none. A melt compensates each charge and these cells don't, and the errors follow the defect's charge, by about 1 eV for each unit.", "definitions": "A level is the Fermi level at which two relaxed charges are equal in energy, whatever barrier lies between them. A vertical level keeps the atoms of its first charge, and has no attraction between electron and hole. Each method's edges are its own highest filled and lowest empty levels of the same cell with nothing added. They can be tail states, and they and the film's own traps can lie on the miscoordinated atoms that a fast quench leaves. U is the level at which a charge gains an electron less that at which it loses one. It is given only at sites where every carrier is on or beside the defect, and the spin on the Sc changes in both steps with no bond between anions made or broken, so its mean needn't be the difference of the mean levels. A carrier counts as spread if under about half of it lies in a sphere of 15 atoms' volume. So small a cell can't hold a shallow, hydrogen-like state. A state with no unpaired electron is spin-restricted. Each method has its own state of each charge, which is the lowest that it found, except that one with a spread carrier has to be 0.7 eV lower to count, and one with a carrier trapped elsewhere 0.5 eV. Charges that weren't tried can be lower, as the film itself can trap further carriers. A bond is any contact within 0.45 Å of the covalent radii's sum that no third atom bridges at over 80°. Formation energies have the Fermi level at the method's own valence edge, and exchange atoms with hcp Sc and double hcp La. They leave out what the glass itself gained, where undoing the defect shows a gain. If the Sc held all the change, its formal valence would be the charge plus 3. An atom's spin or share is that in its Voronoi cell.", "charges_tried": ["+1", "0", "−1"], "site": "3 of 6", "place_angstrom": [10.23, 10.38, 8.37], "bonds_of_the_La_that_was_there_in_r2scan": "O at 2.27, O at 2.29, O at 2.37, O at 2.49, O at 2.53, O at 2.60 Å", "the_host_cells_atoms_by_number_of_bonds_in_r2scan": {"La": {"5": 4, "6": 26, "7": 11, "8": 1}, "O": {"3": 3, "4": 49, "5": 10, "6": 1}}, "structure_before_relaxing_made_from_the_r2scan_host": {"lattice_angstrom": [[12.016, 0.162, -0.108], [0.164, 12.496, -0.089], [-0.107, -0.09, 12.37]], "positions_angstrom": {"La1": [8.09, 1.04, 2.44], "La2": [10.42, 8.41, 5.29], "La3": [-0.1, 2.39, 2.33], "La4": [3.98, 11.62, 10.92], "La5": [6.99, 3.82, 8.95], "La6": [6.84, 1.63, 11.67], "La7": [10.46, 0.33, 5.22], "La8": [6.87, 6.96, 11.58], "La9": [8.24, 8.17, 2.29], "La10": [6.95, 2.65, 5.37], "La11": [9.88, 7.03, 9.17], "La12": [1.73, 8.96, 7.64], "La13": [0.61, 5.46, 6.5], "La14": [4.09, 5.59, 7.23], "La15": [5.44, 10.59, 2.0], "La16": [4.31, 4.54, 11.42], "La17": [10.5, 10.83, 1.85], "La18": [5.06, 8.24, 4.88], "La19": [2.74, 5.06, 3.24], "La20": [1.53, 2.1, 5.25], "La21": [10.28, 0.56, 11.14], "La22": [1.36, 2.12, 11.33], "La23": [0.82, 9.83, 11.17], "La24": [10.09, 4.97, 3.71], "La25": [1.81, 8.53, 3.94], "La26": [10.39, 3.1, 8.25], "La27": [7.29, 0.26, 8.06], "La28": [7.69, 10.49, 11.68], "La29": [0.91, -0.04, 8.38], "La30": [6.61, 9.13, 8.41], "La31": [4.17, 1.62, 1.96], "La32": [3.94, 2.12, 8.11], "La33": [3.46, 7.8, 0.71], "La34": [1.84, 11.6, 1.88], "La35": [6.62, 4.45, 1.97], "La36": [7.77, 6.21, 6.21], "La37": [7.89, 10.69, 4.97], "La38": [4.38, 11.75, 5.57], "La39": [9.56, 4.2, 12.11], "La40": [11.58, 7.22, 1.03], "La41": [1.01, 6.06, 10.17], "O42": [9.82, 9.05, 0.65], "O43": [1.26, 7.61, 11.94], "O44": [11.86, 8.51, 9.18], "O45": [8.92, 2.59, 10.29], "O46": [5.72, 7.41, 7.06], "O47": [6.34, 10.86, 6.94], "O48": [0.58, 9.56, 2.28], "O49": [10.22, 6.06, 5.81], "O50": [6.15, 2.35, 3.12], "O51": [3.91, 8.79, 2.81], "O52": [0.32, 0.38, 3.64], "O53": [2.62, 3.73, 6.58], "O54": [11.26, 2.4, 12.38], "O55": [11.62, 11.53, 9.78], "O56": [3.37, 6.47, 4.98], "O57": [8.02, 0.51, 4.67], "O58": [4.53, 4.22, 9.1], "O59": [2.13, 6.62, 8.14], "O60": [2.72, 0.95, 9.76], "O61": [5.93, 1.59, 9.54], "O62": [8.09, 8.43, 10.17], "O63": [5.25, 2.86, 0.33], "O64": [6.81, 4.64, 11.18], "O65": [5.87, 10.48, 10.16], "O66": [5.72, 10.38, 4.26], "O67": [11.59, 5.16, 8.44], "O68": [8.32, 2.35, 7.31], "O69": [7.88, 10.73, 2.4], "O70": [11.08, 4.86, 1.6], "O71": [0.34, 4.13, 4.52], "O72": [11.8, 1.82, 9.55], "O73": [8.12, 6.11, 1.14], "O74": [1.67, 6.81, 2.33], "O75": [3.26, 9.58, 5.79], "O76": [7.74, 4.77, 4.2], "O77": [6.17, 4.46, 6.73], "O78": [0.59, 7.74, 5.82], "O79": [8.89, 12.37, 12.69], "O80": [10.71, 6.13, 11.22], "O81": [5.46, 1.21, 6.56], "O82": [3.86, 12.18, 3.16], "O83": [8.54, 5.4, 8.36], "O84": [1.99, 4.29, 11.29], "O85": [2.57, 0.61, 6.73], "O86": [9.27, 11.73, 6.82], "O87": [14.35, 10.63, 9.37], "O88": [2.57, 0.74, 0.43], "O89": [5.75, -0.14, 0.42], "O90": [3.02, 10.16, 12.54], "O91": [4.43, 5.47, 1.65], "O92": [7.6, 8.12, 4.58], "O93": [12.02, 11.83, 0.25], "O94": [8.65, 11.66, 9.81], "O95": [4.6, 6.82, 11.29], "O96": [10.21, 10.54, 4.2], "O97": [9.96, 2.22, 3.42], "O98": [6.44, 8.77, 0.72], "O99": [10.35, 7.37, 3.17], "O100": [0.09, 10.6, 7.09], "O101": [2.34, 2.74, 2.95], "O102": [8.15, 2.97, 0.99], "O103": [11.69, 1.76, 6.62], "O104": [8.92, 8.48, 7.31], "Sc105": [10.23, 10.38, 8.37]}}, "gap_in_hse06_ev": 4.67, "gap_in_r2scan_ev": 3.67, "levels": [{"charges": "+1/0", "above_valence_edge_in_hse06_ev": 0.62, "below_conduction_edge_in_hse06_ev": 4.04, "above_valence_edge_in_r2scan_ev": 0.02, "notes_on_hse06": ["Here the spin changes on the atoms beside the Sc, and hardly on the Sc itself."]}, {"charges": "0/−1", "above_valence_edge_in_hse06_ev": 3.96, "below_conduction_edge_in_hse06_ev": 0.71, "above_valence_edge_in_r2scan_ev": 3.14, "notes_on_hse06": ["Here a carrier lies mainly on the film's atoms beyond the defect's first neighbours at charge −1, in a trap that the film has anyway or that the defect made."]}], "vertical_levels": [{"from_charge": "+1", "to_charge": "0", "above_valence_edge_in_hse06_ev": 2.43, "below_conduction_edge_in_hse06_ev": 2.23}], "states_in_hse06": [{"charge": "+1", "unpaired_electrons": 1, "carriers": "on or beside the defect", "lowest_of_the_charges_tried_at_fermi_levels": "below 0.62 eV", "formation_energy_in_r2scan_ev": -0.67, "correction_included_in_hse06_ev": -0.06, "bonds_of_the_added_Sc": "O at 2.03, O at 2.06, O at 2.10, O at 2.18, O at 2.18, O at 2.26 Å", "atoms_with_most_spin": [{"atom": "O100", "spin": 0.49, "from_the_added_atom_angstrom": 2.2, "bonds": "Sc at 2.18, La at 2.63, La at 2.70, La at 2.84, La at 2.86 Å"}, {"atom": "O86", "spin": 0.48, "from_the_added_atom_angstrom": 2.1, "bonds": "Sc at 2.06, La at 2.48, La at 2.58, La at 2.70 Å"}], "other_minima": [{"uncorrected_energy_over_this_in_hse06_ev": -0.41, "unpaired_electrons": 1, "carriers": "some trapped elsewhere in the film"}, {"uncorrected_energy_over_this_in_hse06_ev": -0.25, "unpaired_electrons": 1, "carriers": "some trapped elsewhere in the film"}, {"uncorrected_energy_over_this_in_hse06_ev": 0.54, "unpaired_electrons": 1}], "unpaired_electrons_tried_in_either_method": [1], "starts": {"HSE06": 5, "r²SCAN": 15}, "largest_force_ev_per_angstrom": 0.037, "relaxed_positions_of_atoms_that_moved_over_0.15_angstrom": {"La1": [8.02, 0.86, 2.36], "La2": [10.43, 8.58, 5.43], "La3": [0.01, 2.31, 2.25], "La4": [4.06, 11.45, 10.71], "La6": [6.7, 1.54, 11.67], "La7": [10.63, 0.19, 5.06], "La8": [6.78, 6.89, 11.72], "La9": [8.33, 8.3, 2.32], "La17": [10.57, 10.95, 1.77], "La20": [1.51, 2.2, 5.41], "La23": [0.62, 9.91, 11.04], "La24": [10.2, 5.22, 3.76], "La27": [7.39, 0.2, 7.96], "La28": [7.65, 10.38, 11.57], "La30": [6.85, 9.16, 8.34], "La31": [4.04, 1.97, 2.1], "La33": [3.24, 8.05, 0.65], "La35": [6.81, 4.41, 2.15], "O43": [1.11, 7.73, 11.87], "O44": [11.62, 8.73, 9.09], "O48": [0.66, 9.79, 2.4], "O49": [10.22, 6.25, 5.88], "O52": [0.66, 0.49, 3.88], "O53": [2.6, 3.83, 6.77], "O55": [11.37, 11.53, 9.58], "O56": [3.51, 6.51, 5.04], "O57": [8.17, 0.58, 4.75], "O61": [6.04, 1.41, 9.44], "O62": [7.96, 8.11, 10.21], "O63": [4.75, 2.37, -0.06], "O64": [6.73, 4.52, 11.3], "O65": [5.76, 10.19, 10.06], "O69": [7.84, 10.91, 2.4], "O71": [0.13, 4.11, 4.74], "O73": [8.12, 6.19, 1.28], "O76": [7.91, 4.64, 4.29], "O79": [8.7, 12.37, 12.35], "O82": [3.95, 12.3, 3.0], "O86": [9.59, 11.53, 6.8], "O87": [14.2, 10.62, 9.28], "O88": [1.9, 1.36, 1.05], "O89": [5.79, -0.45, 0.09], "O90": [2.99, 10.33, 12.5], "O91": [4.49, 4.66, 1.87], "O94": [8.52, 11.05, 9.37], "O95": [4.48, 6.73, 11.69], "O96": [10.15, 10.5, 4.07], "O97": [10.22, 1.01, 2.75], "O98": [6.58, 8.85, 0.73], "O100": [-0.3, 10.54, 6.92], "O101": [2.36, 2.96, 3.33], "O104": [9.13, 8.69, 7.51]}}, {"charge": "0", "unpaired_electrons": 0, "lowest_of_the_charges_tried_at_fermi_levels": "above 0.62 eV and below 3.96 eV", "formation_energy_in_r2scan_ev": -0.65, "bonds_of_the_added_Sc": "O at 1.99, O at 1.99, O at 2.02, O at 2.15, O at 2.25 Å", "other_minima": [{"uncorrected_energy_over_this_in_hse06_ev": 0.1, "unpaired_electrons": 0}, {"uncorrected_energy_over_this_in_hse06_ev": 0.16, "unpaired_electrons": 0}], "unpaired_electrons_tried_in_either_method": [0], "starts": {"HSE06": 3, "r²SCAN": 16}, "largest_force_ev_per_angstrom": 0.047, "relaxed_positions_of_atoms_that_moved_over_0.15_angstrom": {"La1": [8.31, 1.14, 2.46], "La3": [0.03, 2.3, 2.25], "La4": [4.1, 11.39, 10.69], "La6": [6.74, 1.47, 11.58], "La7": [10.58, 0.11, 5.29], "La11": [9.84, 7.18, 9.2], "La13": [0.54, 5.54, 6.6], "La16": [4.29, 4.39, 11.49], "La20": [1.49, 2.25, 5.45], "La23": [0.62, 9.84, 10.99], "La30": [6.81, 9.08, 8.29], "La31": [4.07, 1.89, 2.07], "La33": [3.27, 8.02, 0.64], "O43": [1.14, 7.68, 11.82], "O44": [11.73, 8.68, 8.92], "O45": [9.04, 2.78, 10.22], "O50": [6.28, 2.24, 3.07], "O52": [0.0, 0.12, 3.34], "O53": [2.55, 3.78, 6.74], "O55": [11.25, 11.41, 9.54], "O57": [8.24, 0.53, 4.75], "O61": [5.98, 1.68, 9.4], "O63": [4.78, 2.33, -0.1], "O64": [6.67, 4.58, 11.26], "O65": [5.79, 10.15, 10.01], "O71": [0.38, 4.29, 4.66], "O79": [9.08, 12.3, 12.86], "O83": [8.1, 5.89, 8.47], "O86": [9.41, 11.69, 7.0], "O87": [14.23, 10.62, 9.25], "O88": [1.99, 1.23, 0.99], "O89": [5.83, -0.48, 0.11], "O90": [2.95, 10.26, 12.39], "O91": [4.38, 4.5, 1.91], "O93": [12.05, 11.72, 0.02], "O94": [8.18, 12.21, 10.16], "O95": [4.53, 6.68, 11.71], "O97": [10.04, 2.46, 3.34], "O100": [0.08, 10.62, 6.92], "O101": [2.31, 2.74, 3.33], "O104": [9.18, 8.82, 7.41], "Sc105": [10.56, 10.36, 8.0]}}, {"charge": "−1", "unpaired_electrons": 1, "carriers": "some trapped elsewhere in the film", "lowest_of_the_charges_tried_at_fermi_levels": "above 3.96 eV", "formation_energy_in_r2scan_ev": 2.49, "correction_included_in_hse06_ev": 0.15, "bonds_of_the_added_Sc": "O at 1.98, O at 1.99, O at 2.03, O at 2.13, O at 2.28 Å", "atoms_with_most_spin": [{"atom": "La18", "spin": 0.21, "from_the_added_atom_angstrom": 6.7, "bonds": "O at 2.31, O at 2.36, O at 2.46, O at 2.47, O at 2.50, O at 2.73 Å"}, {"atom": "La35", "spin": 0.17, "from_the_added_atom_angstrom": 9.2, "bonds": "O at 2.34, O at 2.39, O at 2.39, O at 2.41, O at 2.44 Å"}], "other_minima": [{"uncorrected_energy_over_this_in_hse06_ev": 0.24, "unpaired_electrons": 1}, {"uncorrected_energy_over_this_in_hse06_ev": 0.39, "unpaired_electrons": 1}], "unpaired_electrons_tried_in_either_method": [1], "starts": {"HSE06": 4, "r²SCAN": 14}, "largest_force_ev_per_angstrom": 0.015, "relaxed_positions_of_atoms_that_moved_over_0.15_angstrom": {"La1": [8.29, 1.17, 2.43], "La3": [0.09, 2.35, 2.25], "La4": [4.08, 11.42, 10.71], "La6": [6.71, 1.49, 11.55], "La7": [10.57, 0.21, 5.26], "La11": [9.83, 7.19, 9.19], "La16": [4.27, 4.38, 11.48], "La23": [0.63, 9.86, 11.02], "La30": [6.8, 9.06, 8.27], "La31": [4.09, 1.88, 1.99], "La33": [3.28, 8.03, 0.66], "La35": [6.7, 4.49, 2.12], "La36": [7.68, 6.13, 6.1], "O43": [1.14, 7.69, 11.85], "O44": [11.73, 8.68, 8.98], "O45": [9.04, 2.81, 10.22], "O51": [3.83, 8.95, 2.75], "O55": [11.25, 11.42, 9.58], "O56": [3.26, 6.57, 5.03], "O57": [8.21, 0.55, 4.72], "O61": [5.99, 1.7, 9.37], "O63": [4.65, 2.24, -0.25], "O64": [6.64, 4.57, 11.23], "O65": [5.79, 10.2, 9.98], "O71": [0.36, 4.22, 4.66], "O76": [7.86, 4.62, 4.22], "O79": [9.06, 12.28, 12.87], "O83": [8.08, 5.92, 8.42], "O84": [1.92, 4.24, 11.17], "O86": [9.46, 11.75, 7.01], "O88": [1.96, 1.2, 1.0], "O89": [5.84, -0.47, 0.14], "O90": [2.94, 10.29, 12.41], "O91": [4.39, 4.41, 1.73], "O92": [7.77, 8.21, 4.72], "O93": [12.02, 11.72, 0.1], "O94": [8.17, 12.25, 10.18], "O95": [4.5, 6.7, 11.66], "O97": [10.09, 2.34, 3.3], "O101": [2.39, 2.82, 3.29], "O102": [8.02, 2.92, 0.88], "O104": [9.2, 8.86, 7.46], "Sc105": [10.57, 10.39, 8.03]}}]}